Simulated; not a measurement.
{"formula": "CrBrCl", "space_group": "Cm", "property": "relaxed structure and formation energy", "method": {"name": "r²SCAN+U+rVV10 (U = 1 eV on Cr)", "program": "dft", "known_error": "On oxides and halides with a U in our tests, it missed measured formation enthalpies by 0.03 eV per atom and volumes by 2% on average. Its competing phases and elements may have used any of our builds. Put on one zero, their energies agreed within 0.13 meV per atom in nine of ten, but about one magnetic run in fifty ended in another state."}, "notes": ["A learned potential took the relaxation's first steps, and DFT finished it. No distortion of lower symmetry was looked for, except any that an order of spins or orbitals brings, so the crystal may be unstable against one.", "The hull is built from a list of measured and predicted phases of these elements, in the same method. Most of those were relaxed by a learned potential and then loosely by DFT, which in a few left the potential's cell as it was.", "The energies of the metals with a U, and of O₂, F₂ and Cl₂, each have a shift that is fitted to measured formation enthalpies.", "The formation energy is relative to Cr's fitted energy, solid Br₂ and Cl₂'s fitted energy.", "Our list of phases has no other structure of this formula, so none was compared.", "Its gap is called direct or indirect in the zone of the magnetic cell, which is twice as large as the crystal's primitive cell and folds its bands.", "In our tests on five chlorides and bromides, the gap in r²SCAN with a U was up to 1.5 eV too narrow.", "r²SCAN+U+rVV10 can choose the wrong magnetic order, or give one to a crystal that really has none."], "caution": "Some of these results are doubtful; see the notes after them.", "structure": {"cell": {"a": 6.982, "b": 3.539, "c": 6.004, "beta": 94.3}, "sites": [["Cr", "2a", 0, 0, 0], ["Br", "2a", 0.346, 0, 0.743], ["Cl", "2a", 0.6426, 0, 0.2287]], "relaxed_in": "r²SCAN+U+rVV10 (U = 1 eV on Cr)", "before_relaxation": {"source": "a calculated one from the Alexandria database", "space_group": "Cm", "cell": {"a": 7.42, "b": 3.551, "c": 6.617, "beta": 98.01}, "sites": [["Cr", "2a", 0, 0, 0], ["Br", "2a", 0.3389, 0, 0.7698], ["Cl", "2a", 0.6352, 0, 0.2098]]}}, "values": {"formation_energy_eV_per_atom": -1.149, "energy_above_hull_meV_per_atom": 7, "band_gap_eV": 1.54, "gap_is_direct": false, "least_direct_gap_eV": 1.62, "density_g_per_cm3": 3.76, "volume_Å3_per_atom": 24.66, "magnetic_order": "antiferromagnetic", "kind_of_order_is_decided_in_this_method": true, "net_moment_μB_per_formula_unit": 0.0, "dimensions_of_bonding": 2, "is_polar": true, "nearest_neighbours_Å": {"Cr–Cl": 2.41, "Cr–Br": 2.53}, "neighbours": {"Cr": "3 Cl (2 at 2.41 and 1 at 2.94 Å) and 3 Br (2 at 2.53 and 1 at 2.96 Å) [CrCl₃Br₃ octahedron, uneven bonds, angles 87 to 95°]", "Br": "3 Cr (2 at 2.53 and 1 at 2.96 Å, the nearest two 89° apart)", "Cl": "3 Cr (2 at 2.41 and 1 at 2.94 Å, the nearest two 95° apart)"}, "shortest_distances_of_other_pairs_Å": {"Cr–Cr": 3.54}, "lowest_mixture_of_other_formulas": [{"formula": "CrBr2", "space_group": "C2/m", "share_of_atoms": 0.5, "formation_energy_eV_per_atom": -0.964, "structure_is_from": "the Materials Project"}, {"formula": "CrCl2", "space_group": "Cmc2_1", "share_of_atoms": 0.5, "formation_energy_eV_per_atom": -1.348, "structure_is_by_analogy": true}], "energy_above_that_mixture_meV_per_atom": 7}, "notes_on_the_results": {"notes": ["Through its 3 Br and 3 Cl, Cr shares edges with 6 Cr.", "The strongest bonds, judged by their lengths, form layers, and the shortest contact between those is Br–Cl at 3.75 Å.", "The CrCl₂ in the mixture lies 2 meV per atom below a measured form, which is in space group Pnnm (COD 2310476).", "In its magnetic order, a distortion strains the crystal by up to 0.5%, which is averaged out in the structure that is given.", "Occupations of the d shells' natural orbitals, out of 1 for each spin, with U = 1 eV on Cr: Cr, majority 0.99 × 3, 0.98, 0.30 and minority 0.18, 0.08, 0.05, 0.04 × 2.", "The electrons with a U may settle in several states, and this is the lowest that a search found in this cell."]}, "run_times": {"relaxation_and_ground_state": ["The learned potential PET-OMat, first guess at the structure, which DFT may not use (3 atoms): 12 s on 4 vCPUs (AMD EPYC).", "r²SCAN+U+rVV10 single point, 24 runs (spin-polarised): from 8 s (3 atoms, 108 k-points) to 18 s (6 atoms, 120 k-points, light settings) on 4 vCPUs (Intel Xeon), summing to 4.7 min.", "r²SCAN+U+rVV10 single point, 4 runs (spin-polarised, light settings): from 8 s to 11 s (both of those: 12 atoms, 32 k-points) on 16 vCPUs (Intel Xeon), summing to 38 s.", "r²SCAN+U+rVV10 search for the lowest filling of the orbitals, 2 runs (spin-polarised, light settings): 11 s (6 atoms, 18 k-points) and 12 s (3 atoms, 30 k-points) on 4 vCPUs (Intel Xeon).", "r²SCAN+U+rVV10 relaxation, 2 runs (3 atoms, spin-polarised): 12 s (128 k-points, 2 steps) and 22 s (108 k-points, 9 steps) on 4 vCPUs (Intel Xeon).", "r²SCAN+U+rVV10 relaxation, 3 runs (spin-polarised): from 17 s (3 atoms, 576 k-points, 2 steps) to 21 s (6 atoms, 288 k-points, 2 steps) on 16 vCPUs (Intel Xeon), summing to 55 s.", "r²SCAN+U+rVV10 single point with band energies, 3 runs (6 atoms, 288 k-points, spin-polarised): from 21 s (bands at 15 k-points) to 29 s (bands at 198 k-points) on 16 vCPUs (Intel Xeon), summing to 73 s.", "Together these used 68 vCPU-minutes."]}}